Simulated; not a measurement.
{"formula": "NaLi2AlH6", "space_group": "R3", "property": "spin–orbit splittings at the band edges", "method": {"name": "r²SCAN with spin–orbit coupling", "program": "dft", "known_error": "In our tests on 11 semiconductors with no atom heavier than tellurium, r²SCAN's split-off energies were typically 5% under the measured ones (in Carrier and Wei, arXiv:cond-mat/0403409), while its gaps are usually too narrow, and its spin splittings have had only one test against measurement (Sakano et al., arXiv:1205.3005)."}, "notes": ["The bands, and so the gap, were made self-consistent with spin–orbit coupling, with no atom moved.", "Coordinates of k are in the reciprocal axes of the conventional cell.", "The remaining notes are on the crystal's structure and ground state.", "The gap in r²SCAN is typically 20 to 30% too narrow, by our tests."], "values": {"r²SCAN_gap_without_the_coupling_eV": 4.24, "r²SCAN_gap_with_the_coupling_eV": 4.23, "valence_top_at": "near k = (0.29, −0.13, 1.04)", "conduction_bottom_at": "Γ", "valence_spin_splitting_meV": 0, "conduction_spin_splitting_meV": 0, "conduction_spin_splitting_coefficient_α_eV_Å": "under 0.05"}, "structure": {"cell": {"a": 4.934, "c": 13.477}, "sites": [["Na", "3a", 0, 0, 0], ["Li", "3a", 0, 0, 0.2156], ["Li", "3a", 0, 0, 0.7271], ["Al", "3a", 0, 0, 0.5275], ["H", "9b", 0.0324, 0.3612, 0.1266], ["H", "9b", 0.0842, 0.71, 0.2768]], "relaxed_in": "r²SCAN", "starting_structure": "a calculated one from the Alexandria database"}, "ground_state": {"method": "r²SCAN", "program": "dft", "energy_above_hull_meV_per_atom": 21, "magnetic_order": "none"}, "notes_on_the_results": {"notes": ["Without the coupling, neither edge is a threefold level that lies clear of the other bands, so no split-off energy is given.", "Spins at the valence edge: the band's two branches lie within 1 meV of each other. The edge is a valley away from the k-points at which time reversal makes them meet, so it has no linear coefficient.", "Spins at the conduction edge: the band's two branches lie within 1 meV of each other. Near Γ they have no splitting that is linear in k, or one with a coefficient under 0.05 eV Å."]}, "run_times": {"this_property": ["r²SCAN+SOC single point with band energies (10 atoms, 100 k-points, with a search for the band edges over many further k-points): 4 s on 16 vCPUs (AMD EPYC)."]}}